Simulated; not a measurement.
{"formula": "ScNiPt4Ga2", "space_group": "P4/mmm", "property": "plasma frequency and Fermi velocity", "method": {"name": "r²SCAN", "program": "The DFT code and BoltzTraP2 26.3.1", "known_error": "In our tests on 28 metals, its plasma frequencies missed the measured ones by 13% in the median and were mostly too high, most of all in the magnets Fe and FeSn, at 1.7 and 2.6 times the measured."}, "notes": ["BoltzTraP2 interpolated the bands from 175 irreducible k-points. The sums over the Fermi surface are at 300 K, without spin–orbit coupling. The plasma frequency is Drude's, unscreened. All electrons are taken to have one mean free path λ, which isn't calculated. Correlations that make electrons heavier are left out.", "These are the figures of the magnetic order that is given, and can change much with that order."], "caution": "The crystal's structure or ground state is in some doubt; see the notes after the results.", "structure": {"cell": {"a": 4.019, "c": 7.279}, "sites": [["Sc", "1a", 0, 0, 0], ["Ni", "1d", 0.5, 0.5, 0.5], ["Pt", "4i", 0, 0.5, 0.2591], ["Ga", "1b", 0, 0, 0.5], ["Ga", "1c", 0.5, 0.5, 0]], "relaxed_in": "r²SCAN", "starting_structure": "a calculated one from the Open Quantum Materials Database"}, "values": {"plasma_frequency_eV": 3.86, "rms_fermi_velocity_1e5_m_per_s": 4.83, "resistivity_times_mean_free_path_1e-16_ohm_m2": 17.7, "lowest_plasma_frequency_eV": 3.57, "highest_plasma_frequency_eV": 4.37, "resistivity_times_mean_free_path_along_best_axis_1e-16_ohm_m2": 14.6, "resistivity_times_mean_free_path_along_worst_axis_1e-16_ohm_m2": 19.9, "spin_polarisation_of_current_percent": 34}, "ground_state": {"method": "r²SCAN", "program": "dft", "energy_above_hull_meV_per_atom": 82, "magnetic_order": "ferromagnetic", "kind_of_order_is_decided_in_this_method": false}, "notes_on_the_results": {"notes": ["The plasma frequency is 3.57 eV in the ab plane and 4.37 along c, with a root mean square of 3.86.", "The resistivity times λ is 19.9 × 10⁻¹⁶ Ω m² in the ab plane and 14.6 along c, with a harmonic mean of 17.7.", "The mean plasma frequency is 3.16 eV for the majority spin and 2.21 eV for the minority spin, which add in squares. In these sums the two spins have 0.20 and 0.16 states per eV and atom, with root-mean-square velocities of 5.29 and 4.16 × 10⁵ m/s. With one relaxation time, the current's spin polarisation is 34%, in favour of the majority spin.", "The remaining notes are on the crystal's structure and ground state.", "The magnetic order is undecided, since the lowest states are too close to rank with confidence. DFT often gives a metal weak moments that the real one lacks, so this one's may not be real.", "Spin–orbit coupling takes the ground state's largest spin moment from 0.17 to 0.09 μB."]}, "run_times": {"this_property": ["r²SCAN single point with band energies, 3 runs (8 atoms, 800 k-points, spin-polarised): from 11 s (bands at 75 k-points) to 15 s (bands at 320 k-points) on 16 vCPUs (AMD EPYC), summing to 41 s.", "BoltzTraP2, band interpolation and Boltzmann transport, 2 runs (8 atoms, 11 bands): 8 s (75 irreducible k-points) and 9 s (175 irreducible k-points) on 4 vCPUs (AMD EPYC).", "Together these used 12 vCPU-minutes."]}}